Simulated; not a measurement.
{"formula": "Li3N", "space_group": "P6/mmm", "property": "the elastic constants, and the bulk, shear and Young's moduli", "method": {"name": "small strains, starting from the crystal as relaxed in optB86b-vdW", "program": "VASP 6.6.1", "run_in": "optB86b-vdW", "as_run": ["VASP strained the relaxed crystal, in optB86b-vdW."], "in_general": "The cell is strained slightly along each independent direction, its atoms are relaxed, and the elastic constants are read from the stresses, in the ground state's own method and magnetic order. The moduli are Hill's means for a dense polycrystal at 0 K. They say how a perfect crystal gives at first, and nothing of when it yields or breaks. Our DFT code, VASP or ABINIT gives the forces and stresses, and our own scripts fit the constants to them. Outside our DFT code they also relax the atoms, and they correct VASP's stress for its cutoff."}, "notes": ["VASP strained the relaxed crystal, in optB86b-vdW."], "caution": "Some of these results are doubtful; see the notes after them.", "structure": {"cell": {"a": 3.625, "c": 3.862}, "sites": [["Li", "1a", 0, 0, 0], ["Li", "2d", "1/3", "2/3", 0.5], ["N", "1b", 0, 0, 0.5]], "relaxed_in": "optB86b-vdW", "starting_structure": "a measured one from the Crystallography Open Database"}, "values": {"bulk_modulus_in_GPa": null, "shear_modulus_in_GPa": null, "Young's_modulus_in_GPa": null}, "notes_on_the_results": {"notes": ["Stiffness: no reliable result. Two cells with opposite strains lie on average 0.29 meV per atom lower than they would if their stress were linear in the strain, so the stresses give no reliable elastic constants. That happens where the atoms are about to shift off their places, and any strain of that kind tips them.", "A linear fit to the stresses all the same gives, in GPa, C₁₁ = 110, C₁₂ = 29.3, C₁₃ = 6.3, C₃₃ = 145, C₄₄ = 14.6 (atoms relaxed under strains of about 1%, x along a and y in the plane of a and b). Hill's mean of those gives a bulk modulus of 49.9 GPa and a shear modulus of 30.2 GPa. These numbers may be far off, and don't count as results."]}, "run_times": {"this_calculation": ["The learned potential PET-OMat, finite-difference Hessian to precondition DFT's relaxation, 5 runs (4 atoms): 1 to 9 s each on 4 vCPUs (AMD EPYC), summing to 21 s.", "VASP, optB86b-vdW relaxation in a fixed cell for the elastic constants, 5 runs (4 atoms, 8×8×8 k-mesh): from 16 s (1 step) to 3.6 min (12 steps) on 16 vCPUs, summing to 7.8 min.", "Together these used 2.1 vCPU-hours."]}}